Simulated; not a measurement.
{"formula": "NpBr3·6H2O", "space_group": "P2/c", "property": "orbital make-up of the electronic states", "method": {"name": "r²SCAN+rVV10, with Löwdin's projections of the states", "program": "our DFT code", "known_error": "In our tests on 61 crystals, our DFT code and VASP agreed within 0.05 eV on a centre and 1 point on a share nine times in ten, but another choice of orbitals often changes a share by 10 to 60% of itself, and typically moves a centre by 0.1 eV, or by 0.3 for an early metal's d and 0.7 for a metal's p."}, "notes": ["Our DFT code projects the states on free atoms' orbitals, made orthogonal by Löwdin's method, and our own script averages over energy, so counts and shares are approximate.", "A shell's centre is the mean energy of the middle 80% of its filled states, over all its element's atoms, and its marks are the means around their 10% and 90% points. Its count includes its share of the bonds, so a formally empty shell has one too.", "Energies are from the valence-band top, and states are counted down to −12 eV. A shell may have gaps between its marks, so its centre is a mean and needn't be a level. Weight in a distant band can pull a mark far out, and the centre too.", "In reality the 5f states of Np are much changed by spin–orbit coupling and by correlation, which are left out, so their figures are only a rough guide.", "The shares of the highest filled and the lowest empty state are means over any states that are degenerate with them. Those within 0.3 eV can differ, since a flatter band nearby can outweigh that state.", "The rest of the states lies in shells that aren't named, such as most elements' outer s, or in no orbital, as between the atoms. Most metals' empty p shells aren't projected on, so their neighbours' counts and shares take in part of that weight.", "The d shell of Np is wide enough to take in part of the neighbours' states, so its weight in the filled states can be too high.", "These states are calculated without spin–orbit coupling, which would split Br 4p.", "The remaining notes are on the crystal's structure and ground state.", "A partly filled 5f shell has several states in r²SCAN, and a calculation can end in one that is up to 0.1 eV per atom above the lowest, with another gap and another ranking of the magnetic orders.", "The ground state's moments on neptunium are the spins alone, without the orbital moments that spin–orbit coupling brings. The real moments on neptunium, and their order, may be quite different, or they may vanish.", "r²SCAN puts the filled 5f levels of neptunium too high and the empty ones too low, so the real gap may be much wider than r²SCAN's, as it was by 1.5 to 2 eV in our tests of three dioxides.", "With spin–orbit coupling a gap in r²SCAN+rVV10 is usually too narrow, so it needn't be nearer the real one than the gap without.", "r²SCAN+rVV10 can choose the wrong magnetic order, or give one to a crystal that really has none."], "caution": "Some of these results are doubtful; see the notes after them.", "values": {"filled_shells": {"Np 6d": {"electrons_per_atom": 1.1, "centre_eV": -5.7, "lower_mark_eV": -8.3, "upper_mark_eV": -3.3}, "Np 5f": {"electrons_per_atom": 4.2, "centre_eV": -0.1, "lower_mark_eV": -1.6, "upper_mark_eV": 0.0}, "O 2p": {"electrons_per_atom": 4.9, "centre_eV": -6.81, "lower_mark_eV": -10.2, "upper_mark_eV": -4.1}, "H 1s": {"electrons_per_atom": 0.4, "centre_eV": -9.4, "lower_mark_eV": -10.4, "upper_mark_eV": -5.9}, "Br 4p": {"electrons_per_atom": 5.5, "centre_eV": -3.2, "lower_mark_eV": -4.0, "upper_mark_eV": -2.9}}, "shares_within_0.3_eV_of_the_valence_band_top_percent": {"Np 5f": 96, "O 2p": 1, "Br 4p": 1}, "shares_within_0.3_eV_of_the_conduction_band_bottom_percent": {"Np 5f": 93, "Np 6d": 4, "O 2p": 1, "Br 4p": 1, "H 1s": 1, "the rest": 1}, "shares_of_the_highest_filled_state_percent": {"Np 5f": 95, "O 2p": 2, "Br 4p": 2}, "shares_of_the_lowest_empty_state_percent": {"Np 5f": 96, "O 2p": 1, "Np 6d": 1, "Br 4p": 1, "the rest": 1}}, "structure": {"cell": {"a": 8.144, "b": 6.73, "c": 12.485, "beta": 126.85}, "sites": [["Np", "2e", 0, 0.1586, 0.25], ["O", "4g", 0.0564, 0.4278, 0.1427], ["O", "4g", 0.2763, 0.067, 0.2292], ["O", "4g", 0.3247, 0.3224, 0.4334], ["H", "4g", 0.0291, 0.4525, 0.8891], ["H", "4g", 0.1942, 0.475, 0.179], ["H", "4g", 0.2617, 0.1016, 0.1476], ["H", "4g", 0.3405, 0.0638, 0.7542], ["H", "4g", 0.362, 0.3487, 0.5224], ["H", "4g", 0.4511, 0.2729, 0.4504], ["Br", "2f", 0.5, 0.6343, 0.25], ["Br", "4g", 0.2147, 0.1665, 0.9524]], "relaxed_in": "r²SCAN+rVV10", "starting_structure": "a guess, made by putting other elements into another crystal's structure, and relaxing or resizing it with learned potentials"}, "ground_state": {"method": "r²SCAN+rVV10", "program": "our DFT code", "energy_above_hull_meV_per_atom": 0, "magnetic_order": "antiferromagnetic", "kind_of_order_is_decided_in_this_method": false}, "notes_on_the_results": {"notes": ["What a shell has below the lowest energy that is counted, as in the 2s bands of N, O and F, is left out, so its count can be short. That limit may run through a band here, so the marks and centres of O 2p and H 1s may depend on it.", "The remaining notes are on the crystal's structure and ground state.", "The magnetic order is undecided, since the orders that were compared may have ended in different structures or states.", "Against the structure on which the magnetic orders were first compared, the lowest one's relaxation shifts atoms by up to 0.09 Å.", "The ground state's band edges weren't searched for again with spin–orbit coupling, so its gap with that may be too wide."]}, "run_times": {"this_property": ["Our DFT code, r²SCAN+rVV10 single point with density of states, with its SCF unconverged (88 atoms, 36 k-points, 216-point k-mesh for the density of states, spin-polarised): 26 min on 16 vCPUs (Intel Xeon).", "Our DFT code, r²SCAN+rVV10 single point with density of states (88 atoms, 36 k-points, 216-point k-mesh for the density of states, spin-polarised): 29 min on 32 vCPUs (Intel Xeon).", "Together these used 22 vCPU-hours."]}}